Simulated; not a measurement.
{"formula": "Pt", "space_group": "Fm-3m", "property": "relaxed structure and ground state", "method": {"name": "r²SCAN", "program": "VASP 6.6.1", "in_general": "The crystal is relaxed with density functional theory in VASP, a plane-wave PAW code, using r²SCAN, a meta-GGA functional, with spin. DFT starts from a learned potential's guess (PET-MAD or PET-OMat) where that lies near the starting structure, and from the starting structure too where the guess goes far. A few collinear magnetic orders are tried wherever a moment survives, and the relaxation keeps the starting symmetry unless such an order lowers it. All this is at 0 K, for perfectly ordered crystals, without zero-point energy, spin–orbit coupling, a Hubbard U or long-range dispersion forces. VASP gives the energies, forces and stresses, and our own optimiser moves the atoms and the cell, with the stress corrected for the finite cutoff."}, "values": {"volume_Å3_per_atom": 15.29, "density_g_per_cm3": 21.18, "formation_energy_eV_per_atom": 0.001, "cohesive_energy_eV_per_atom": 5.65, "band_gap_eV": 0.0, "magnetic_order": "none"}, "structure": {"cell": {"a": 3.94}, "sites": [["Pt", "4a", 0, 0, 0]], "relaxed_in": "r²SCAN", "starting_structure": "a measured one from the Crystallography Open Database", "before_relaxation": {"space_group": "Fm-3m", "cell": {"a": 3.922}, "sites": [["Pt", "4a", 0, 0, 0]]}}, "measured": ["Measured at an unlisted temperature: a = 3.922 Å (Ochi et al., Inorganic Chemistry, 2013; COD 4334349). The relaxed volume is 1.4% larger."], "notes_on_the_results": {"notes": ["Relaxed Pt: space group Fm-3m, 1 atom in the primitive cell, 15.29 Å³ per atom, 21.18 g/cm³", "Neighbours: Pt has 12 Pt at 2.79 Å [cuboctahedron].", "Formation energy: 0.001 eV per atom, from fcc Pt (space group Fm-3m).", "Magnetism: no moments. No lower state came from starting with parallel or opposed spins. The first, coarse run had moments, which died in the relaxation.", "Band gap (r²SCAN): none, so it is a metal. The density of states at the Fermi level, averaged over about 0.1 eV, is 1.90 per eV per atom."]}, "run_times": {"this_calculation": ["VASP, r²SCAN single point, 5 runs (light settings): from 11 s (1 atom, 14×14×14 k-mesh) to 50 s (2 atoms, 1,372 k-points, spin-polarised) on 4 vCPUs (Intel Xeon), summing to 2.5 min.", "The learned potential PET-OMat, finite-difference Hessian to precondition DFT's relaxation, 3 runs (1 atom): 9 to 10 s each on 4 vCPUs (AMD EPYC), summing to 28 s.", "VASP, r²SCAN relaxation, 3 runs (1 atom, 2 steps): from 38 s (19×19×19 k-mesh) to 3.0 min (14×14×14 k-mesh, spin-polarised) on 4 vCPUs (Intel Xeon), summing to 4.6 min.", "VASP, r²SCAN single point with band energies (1 atom, 14×14×14 k-mesh, bands at 232 k-points): 27 s on 4 vCPUs (Intel Xeon).", "Together these used 32 vCPU-minutes."]}}